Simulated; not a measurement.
{"formula": "BaSi2O5", "space_group": "Pnma", "property": "lattice thermal conductivity", "of": {"temperature_K": 600}, "method": {"name": "the phonons' Boltzmann equation with three-phonon, four-phonon and isotope scattering, and wave-like tunnelling between branches, on forces from r²SCAN", "program": "The DFT code, phono3py 4.13 and FourPhonon 1.3, with our own scripts for the force constants", "known_error": "In our test of r²SCAN near 300 K on 7 crystals with such strongly damped phonons, it was typically a factor of 1.4 from the measured value, and mostly too low."}, "notes": ["The conductivity is a mean over directions, for the perfect lattice as it is at 0 K, whether or not that survives to this temperature.", "The force constants were fitted to the forces in 46 randomly displaced supercells, with Born charges found by perturbation theory with r²SCAN.", "The strongest bonds set the cubic forces' share, which says little of a loosely held atom.", "The carriers' medians are weighted by the heat that each mode carries, and that of the free path needn't be the product of the other two. These medians follow whichever modes still carry the heat, so more scattering can raise them.", "The carriers' speed along a direction is only its part that way, and the figures that name no direction are of the mean.", "Branches are counted from the lowest at each wavevector.", "The phonons' mesh has 135 wavevectors, and a listed mode's share of the heat is that of all its equivalent wavevectors together. The modes nearest Γ also stand for the longer waves that the mesh misses, so their shares, and those of the lowest frequencies, depend on the mesh. The four-phonon rates are sampled at random, so the lifetime and share of a mode that is scattered mostly that way can be far off.", "Tunnelling between branches is in the conductivity, and is left out of the shares of the heat and of the medians. Tunnelling isn't calculated again for any figure in grains, with one isotope or without four-phonon scattering.", "The grains' walls are taken to scatter every phonon.", "Wavevectors q are in the reciprocal axes of the conventional cell.", "The remaining notes are on the crystal's structure and ground state.", "The gap in r²SCAN is typically 20 to 30% too narrow, by our tests."], "caution": "Some of these results are doubtful; see the notes after them.", "values": {"conductivity_W_per_m_K": 1.6, "conductivity_by_axis_W_per_m_K": {"a": 0.95, "b": 1.9, "c": 1.9}, "isotopically_pure_conductivity_W_per_m_K": 1.6, "conductivity_in_100_nm_grains_W_per_m_K": 1.5, "lattice_thermal_diffusivity_mm2_per_s": 0.66, "isochoric_heat_capacity_MJ_per_m3_K": 2.38, "heat_carriers": {"median_free_path_nm": 1.3, "median_speed_km_per_s": 2.4, "median_lifetime_ps": 0.67, "percent_of_heat_capacity_that_carries_half_the_heat": 5.6}, "heat_carriers_along_the_best_direction": {"median_speed_km_per_s": 1.8, "median_lifetime_ps": 0.57, "percent_of_heat_capacity_that_carries_half_the_heat": 4.7}, "heat_carriers_along_the_worst_direction": {"median_speed_km_per_s": 2.1, "median_lifetime_ps": 3.6, "percent_of_heat_capacity_that_carries_half_the_heat": 0.2}, "frequency_below_which_heat_is_carried_cm-1": {"50%": 117, "90%": 620}, "percent_of_heat_by_frequency_cm-1": {"0 to 100": 48, "100 to 200": 8, "200 to 300": 6, "300 to 400": 8, "400 to 500": 13, "500 to 600": 4, "600 to 700": 5, "700 to 800": 4, "over 800": 3}, "percent_of_heat_by_branch": {"1": 16, "2": 12, "3": 6, "4": 4, "5": 3, "6": 1, "7 to 96": 59}, "modes_that_carry_the_most_heat": [{"branch": 1, "at": "q = (1/3, 0, 0)", "equivalent_wavevectors": 2, "frequency_cm-1": 23, "speed_km_per_s": 2.6, "lifetime_ps": 31, "percent_of_heat": 4.9}, {"branch": 1, "at": "q = (0, 0, 1/9)", "equivalent_wavevectors": 2, "frequency_cm-1": 23, "speed_km_per_s": 2.8, "lifetime_ps": 19, "percent_of_heat": 3.2}, {"branch": 3, "at": "q = (0, 0, 1/9)", "equivalent_wavevectors": 2, "frequency_cm-1": 36, "speed_km_per_s": 4.2, "lifetime_ps": 7.7, "percent_of_heat": 2.9}, {"branch": 4, "at": "q = (0, 1/5, 0)", "equivalent_wavevectors": 2, "frequency_cm-1": 51, "speed_km_per_s": 4.8, "lifetime_ps": 4.1, "percent_of_heat": 2.2}, {"branch": 2, "at": "q = (0, 0, 1/9)", "equivalent_wavevectors": 2, "frequency_cm-1": 25, "speed_km_per_s": 3.0, "lifetime_ps": 10, "percent_of_heat": 2.0}, {"branch": 2, "at": "q = (0, 1/5, 1/9)", "equivalent_wavevectors": 4, "frequency_cm-1": 38, "speed_km_per_s": 2.7, "lifetime_ps": 5.8, "percent_of_heat": 1.6}, {"branch": 2, "at": "q = (1/3, 0, 0)", "equivalent_wavevectors": 2, "frequency_cm-1": 25, "speed_km_per_s": 3.0, "lifetime_ps": 7.1, "percent_of_heat": 1.5}, {"branch": 1, "at": "q = (1/3, 1/5, 1/9)", "equivalent_wavevectors": 8, "frequency_cm-1": 39, "speed_km_per_s": 2.5, "lifetime_ps": 3.6, "percent_of_heat": 1.5}], "heat_capacity_weighted_anharmonic_linewidth_percent_of_frequency": 6.0, "that_linewidth_without_four_phonon_scattering_percent": 3.9, "cubic_forces_at_classical_thermal_displacements_percent_of_harmonic": 20, "four_phonon_percent_of_heat_carrying_phonons_scattering": 22, "tunnelling_percent_of_conductivity": 33}, "structure": {"cell": {"a": 13.557, "b": 7.7, "c": 4.633}, "sites": [["Ba", "4c", 0.0437, 0.25, 0.2152], ["Si", "8d", 0.1834, 0.5481, 0.6378], ["O", "4c", 0.3384, 0.25, 0.0448], ["O", "8d", 0.0865, 0.0375, 0.7619], ["O", "8d", 0.219, 0.0541, 0.3459]], "relaxed_in": "r²SCAN", "starting_structure": "a measured one from the Crystallography Open Database"}, "ground_state": {"method": "r²SCAN", "program": "dft", "energy_above_hull_meV_per_atom": 0, "magnetic_order": "none"}, "notes_on_the_results": {"notes": ["The conductivity would be 23% higher without four-phonon scattering, and 1% lower in the relaxation-time approximation.", "Our own correction for the longest sound waves, which phono3py's mesh samples poorly, gives 8% of the conductivity.", "At 600 K its phonons are strongly damped. Heat then also shifts their frequencies, which is left out, and can change the value by a third or more.", "A separate calculation of its harmonic spectrum, by frozen waves, found no imaginary mode at its own wavevectors."]}, "run_times": {"this_property": ["Drawing of randomly displaced supercells: 2 s on 4 vCPUs (Intel Xeon).", "r²SCAN single point, 50 runs: from 8 s (96 atoms, 2 k-points) to 1.8 min (160 atoms, 2 k-points) on 16 vCPUs, summing to 22 min.", "r²SCAN DFPT permittivity and Born charges with their ground state (32 atoms, 24 k-points): 30 s on one H100 GPU.", "phono3py and FourPhonon, phonon Boltzmann transport with three-phonon scattering and randomly sampled four-phonon processes, after a fit of force constants to given forces (32 atoms, 135 three-phonon q-points): 5.8 min on 16 vCPUs (AMD EPYC).", "Together these used 7.3 vCPU-hours and 30 s of an H100."]}}